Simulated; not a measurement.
{"material": "amorphous HfO₂", "defect": "interstitial Ag", "method": "These results are calculated by density functional theory, in the hybrid HSE06 unless a key names another functional. The film is modelled by 6 periodic cells, with no surface, which were chosen from 12 for a low energy and a wide gap. First the learned potential PET-MAD-S 1.6 quenched them from the melt at about 70 K/ps, with springs to keep hot anions from pairing. r²SCAN then aged each by keeping whichever of over 100 local disturbances lowered it, and r²SCAN+rVV10 relaxed it to zero stress. Plain r²SCAN then relaxed its atoms once more. Each site is a random hollow of a cell. The film only relaxes about the defect, and isn't melted or annealed with it, so an impurity that was there during growth may be bonded otherwise. The search can move the defect by a bond or more, and to another place at each charge. Our plane-wave PAW DFT code relaxed each charge at fixed volume and spin, first in r²SCAN (500 eV) from distorted starts and from the neighbouring charges' structures, and then in HSE06 (450 eV) from the best of those, and at some sites also from the bond that two holes make in the cell with nothing added, at Γ. Spin–orbit coupling and zero-point motion are left out. Charged cells have Kumagai and Oba's correction, and vertical levels that of Gake et al., both in our own code, with the film's dielectric constants from perturbation theory in r²SCAN, at Γ in one to three of its cells. A carrier that is trapped away from the defect gets a point charge of its own, even in a neutral cell. Where such a neutral has one pair and no spin, the defect's point charge is shifted by the dipole of the ions' moves. With a distant carrier the correction is rough, and can be off by more than the error stated below.", "known_error": "In our tests, mostly on vacancies, H and main-group guests in oxides and nitrides, a site's thermodynamic level in HSE06 moved by 0.05 eV in VASP at the same structures (root mean square), by 0.2 in a cell four times as large, and by 0.2 with 60% more starts, which moved a mean of six sites by 0.1. Most hardly moved, and a few by 1 eV or more. Those starts moved HSE06's vertical levels by 0.4 eV, and formation energies in both HSE06 and r²SCAN by 0.2, apart from two sites in Si₃N₄. Where we compared them, HSE06's gaps of such cells lay from about 1.5 eV under measured ones (SiO₂ and AlN) to about 1 over (Nb₂O₅), so whether a level near an edge is in a real film's gap isn't settled.", "check_against_measurements": "In HSE06, eleven vertical levels in amorphous oxides were 0.9 eV from measured absorption, photoemission and detrapping energies (root mean square), which misses our bar of 0.6, though an absorption also has the attraction that these leave out. The error in a change was 1.2 eV, against 2.1 for predicting none. HSE06's thermodynamic levels in two silicate glasses failed against redox potentials in melts: under 80% of pairs were in order, and changes were worse than predicting none. A melt compensates each charge and these cells don't, and the errors follow the defect's charge, by about 1 eV for each unit.", "definitions": "A level is the Fermi level at which two relaxed charges are equal in energy, whatever barrier lies between them. A vertical level keeps the atoms of its first charge, and has no attraction between electron and hole. Each method's edges are its own highest filled and lowest empty levels of the same cell with nothing added. They can be tail states, and they and the film's own traps can lie on the miscoordinated atoms that a fast quench leaves. U is the level at which a charge gains an electron less that at which it loses one. It is given only at sites where every carrier is on or beside the defect, and the spin on the Ag changes in both steps with no bond between anions made or broken, so its mean needn't be the difference of the mean levels. A carrier counts as spread if under about half of it lies in a sphere of 15 atoms' volume. So small a cell can't hold a shallow, hydrogen-like state. A state with no unpaired electron is spin-restricted. Each method has its own state of each charge, which is the lowest that it found before any correction, except that one with a spread carrier has to be 0.7 eV lower to count, and one with a carrier trapped elsewhere 0.5 eV. Charges that weren't tried can be lower, as the film itself can trap further carriers. A bond is any contact within 0.45 Å of the covalent radii's sum that no third atom bridges at over 80°. But two cations, or two anions, that have two N or O neighbours in common count as bonded only if they share a filled orbital near the gap. Formation energies have the Fermi level at the method's own valence edge, and exchange atoms with fcc Ag. They leave out what the glass itself gained, where undoing the defect shows a gain. If the Ag held all the change, its formal valence would be the charge. An atom's spin or share is that in its Voronoi cell. Where a state lists contacts between the film's cations, two that have an N or O neighbour in common appear only if they share a filled orbital near the gap. A real bond can be missing from that list.", "charges_tried": ["+3", "+2", "+1", "0", "−1"], "site": "1 of 6", "place_angstrom": [2.31, 8.22, 2.21], "the_host_cells_atoms_by_number_of_bonds_in_r2scan": {"Hf": {"6": 14, "7": 14, "8": 8}, "O": {"2": 1, "3": 41, "4": 29, "5": 1}}, "structure_before_relaxing_made_from_the_r2scan_host": {"lattice_angstrom": [[10.566, 0.143, -0.157], [0.142, 10.863, -0.103], [-0.16, -0.101, 11.085]], "positions_angstrom": {"Hf1": [2.83, 9.88, 4.2], "Hf2": [1.1, 7.46, 5.82], "Hf3": [1.39, 3.92, 6.67], "Hf4": [3.85, 0.9, 6.82], "Hf5": [7.63, 8.93, 0.02], "Hf6": [0.51, 0.97, 2.54], "Hf7": [5.43, 5.91, 0.82], "Hf8": [6.88, 2.79, 9.57], "Hf9": [0.2, 3.37, 9.79], "Hf10": [7.76, 5.95, 9.0], "Hf11": [4.7, 8.28, 9.58], "Hf12": [6.27, 1.46, 5.02], "Hf13": [2.4, 4.17, 1.29], "Hf14": [4.3, 10.54, 1.34], "Hf15": [9.91, 8.02, 3.05], "Hf16": [9.15, 10.54, 5.29], "Hf17": [3.37, 2.3, 9.87], "Hf18": [4.66, 7.24, 6.59], "Hf19": [7.89, 0.35, 2.36], "Hf20": [9.37, 0.56, 10.02], "Hf21": [6.86, 10.21, 8.13], "Hf22": [10.09, 8.23, 8.78], "Hf23": [8.76, 3.55, 6.16], "Hf24": [6.33, 8.5, 3.11], "Hf25": [0.06, 4.59, 3.46], "Hf26": [2.98, 2.38, 4.25], "Hf27": [1.3, 10.69, 7.79], "Hf28": [5.25, 2.62, 1.64], "Hf29": [8.43, 3.65, 1.19], "Hf30": [0.07, 6.25, 0.44], "Hf31": [7.87, 7.48, 5.91], "Hf32": [2.57, 5.91, 9.0], "Hf33": [5.49, 4.24, 6.86], "Hf34": [1.37, 9.25, 11.39], "Hf35": [6.95, 5.21, 3.91], "Hf36": [3.57, 5.76, 3.68], "O37": [3.37, 9.23, 10.92], "O38": [9.57, 8.49, 5.09], "O39": [4.22, 0.54, 4.81], "O40": [8.63, 4.25, 3.15], "O41": [2.27, 2.12, 6.36], "O42": [9.65, 5.28, 9.69], "O43": [1.65, 5.54, 2.61], "O44": [7.63, 1.1, 8.89], "O45": [7.4, 4.0, 7.93], "O46": [3.64, 5.94, 1.58], "O47": [0.39, 12.24, 8.94], "O48": [6.81, 3.52, 5.24], "O49": [5.11, 5.43, 5.17], "O50": [10.19, 3.73, 7.6], "O51": [8.99, 2.66, 10.37], "O52": [10.46, 3.65, 5.08], "O53": [4.62, 2.68, 5.79], "O54": [3.1, 7.26, 5.18], "O55": [4.35, 1.15, 11.2], "O56": [5.33, 8.9, 7.7], "O57": [0.48, 11.11, 0.58], "O58": [2.15, -0.59, 2.12], "O59": [1.9, 2.61, -0.04], "O60": [2.14, 3.74, 8.69], "O61": [1.23, 8.68, 4.12], "O62": [7.28, 10.46, 4.15], "O63": [7.04, 4.73, 10.56], "O64": [3.84, 1.41, 2.5], "O65": [6.16, 7.8, 1.01], "O66": [2.97, 0.69, 8.67], "O67": [1.38, 2.88, 2.81], "O68": [6.01, 9.84, 10.01], "O69": [10.43, 4.32, 0.96], "O70": [8.49, 10.78, 0.35], "O71": [8.93, 7.05, 7.67], "O72": [0.64, 8.7, 7.35], "O73": [0.51, 8.13, 1.46], "O74": [8.61, 9.6, 9.19], "O75": [5.5, 6.5, 3.01], "O76": [8.98, 7.48, 10.52], "O77": [10.68, 6.4, 4.44], "O78": [6.57, 1.85, 3.04], "O79": [4.28, 3.85, 0.23], "O80": [2.4, 4.37, 4.91], "O81": [1.57, 5.08, 10.73], "O82": [3.95, 5.31, 7.51], "O83": [3.97, 3.81, 2.96], "O84": [7.83, 7.12, 3.82], "O85": [8.25, 5.44, 5.61], "O86": [5.99, 8.08, 5.23], "O87": [9.84, 10.76, 3.3], "O88": [0.06, 11.17, 6.43], "O89": [6.11, -0.6, 1.78], "O90": [9.62, 6.34, 2.04], "O91": [6.39, 6.3, 7.3], "O92": [4.21, 6.37, 10.19], "O93": [3.28, 7.69, 8.19], "O94": [6.61, 7.43, 9.67], "O95": [6.91, 2.36, 0.45], "O96": [5.85, 0.65, 6.95], "O97": [9.22, 1.97, 2.02], "O98": [1.09, 7.4, 10.07], "O99": [8.2, 1.56, 5.74], "O100": [6.47, 4.42, 1.95], "O101": [8.0, 9.49, 6.66], "O102": [0.52, 9.84, 9.56], "O103": [8.29, 8.94, 2.13], "O104": [1.32, 5.94, 7.26], "O105": [1.69, 0.76, 4.18], "O106": [2.78, 10.13, 6.31], "O107": [4.37, 9.18, 3.05], "O108": [5.03, 2.86, 8.65], "Ag109": [2.31, 8.22, 2.21]}}, "gap_in_hse06_ev": 5.63, "gap_in_r2scan_ev": 4.49, "levels": [{"charges": "+3/+2", "above_valence_edge_in_hse06_ev": 2.39, "below_conduction_edge_in_hse06_ev": 3.24, "above_valence_edge_in_r2scan_ev": 1.2}, {"charges": "+2/+1", "above_valence_edge_in_hse06_ev": 0.66, "below_conduction_edge_in_hse06_ev": 4.97, "above_valence_edge_in_r2scan_ev": 0.17}, {"charges": "+1/0", "above_valence_edge_in_hse06_ev": 4.76, "below_conduction_edge_in_hse06_ev": 0.87, "above_valence_edge_in_r2scan_ev": 3.93}, {"charges": "0/−1", "above_valence_edge_in_hse06_ev": 4.29, "below_conduction_edge_in_hse06_ev": 1.35, "above_valence_edge_in_r2scan_ev": 3.47}, {"charges": "+3/+1", "above_valence_edge_in_hse06_ev": 1.53, "below_conduction_edge_in_hse06_ev": 4.11, "above_valence_edge_in_r2scan_ev": 0.69}, {"charges": "+1/−1", "above_valence_edge_in_hse06_ev": 4.53, "below_conduction_edge_in_hse06_ev": 1.11, "above_valence_edge_in_r2scan_ev": 3.7}], "vertical_levels": [{"from_charge": "+2", "to_charge": "+1", "above_valence_edge_in_hse06_ev": 1.77, "below_conduction_edge_in_hse06_ev": 3.86}, {"from_charge": "+1", "to_charge": "+2", "above_valence_edge_in_hse06_ev": -0.23, "below_conduction_edge_in_hse06_ev": 5.86, "notes_on_hse06": ["Here it lies within the valence band."]}, {"from_charge": "0", "to_charge": "+1", "above_valence_edge_in_hse06_ev": 3.43, "below_conduction_edge_in_hse06_ev": 2.21}, {"from_charge": "0", "to_charge": "−1", "above_valence_edge_in_hse06_ev": 5.39, "below_conduction_edge_in_hse06_ev": 0.25}, {"from_charge": "−1", "to_charge": "0", "above_valence_edge_in_hse06_ev": 3.02, "below_conduction_edge_in_hse06_ev": 2.61}], "u_by_charge_in_hse06_ev": {"+1": 4.1, "0": -0.47}, "states_in_hse06": [{"charge": "+3", "unpaired_electrons": 0, "carriers": "on or beside the defect", "lowest_of_the_charges_tried_at_fermi_levels": "below 1.53 eV", "formation_energy_in_r2scan_ev": -1.88, "correction_included_in_hse06_ev": 1.56, "bonds_of_the_added_Ag": "O at 2.27, O at 2.33, O at 2.39, O at 2.42, O at 2.55 Å", "new_bonds_between_anions": ["O46–O75 at 1.43 Å"], "other_minima": [{"uncorrected_energy_over_this_in_hse06_ev": 1.24, "unpaired_electrons": 0}, {"uncorrected_energy_over_this_in_hse06_ev": 1.43, "unpaired_electrons": 2, "carriers": "some trapped elsewhere in the film"}, {"uncorrected_energy_over_this_in_hse06_ev": 2.11, "unpaired_electrons": 0}], "unpaired_electrons_tried_in_either_method": [0, 2], "starts": {"HSE06": 4, "r²SCAN": 21}, "largest_force_ev_per_angstrom": 0.014, "relaxed_positions_of_atoms_that_moved_over_0.15_angstrom": {"Hf7": [5.72, 5.94, 0.38], "Hf13": [2.34, 4.0, 1.29], "Hf36": [3.53, 5.62, 3.96], "O43": [1.87, 5.53, 2.55], "O46": [4.41, 6.32, 2.07], "O65": [6.38, 7.65, 1.22], "O75": [5.26, 6.61, 3.18], "O82": [4.06, 5.35, 7.66], "O92": [3.96, 6.5, 10.42], "O94": [6.37, 7.12, 9.88], "Ag109": [2.66, 7.76, 2.17]}}, {"charge": "+2", "unpaired_electrons": 1, "carriers": "on or beside the defect", "formation_energy_in_r2scan_ev": -0.67, "correction_included_in_hse06_ev": 0.94, "bonds_of_the_added_Ag": "O at 2.13, O at 2.23, O at 2.24, O at 2.25, O at 2.37 Å", "atoms_with_most_spin": [{"atom": "Ag109", "spin": 0.4}, {"atom": "O46", "spin": 0.16, "from_the_added_atom_angstrom": 2.1, "bonds": "Hf at 2.03, Ag at 2.13, Hf at 2.24, Hf at 2.24 Å"}, {"atom": "O61", "spin": 0.15, "from_the_added_atom_angstrom": 2.2, "bonds": "Hf at 2.07, Hf at 2.19, Ag at 2.23, Hf at 2.32 Å"}, {"atom": "O107", "spin": 0.14, "from_the_added_atom_angstrom": 2.2, "bonds": "Hf at 2.10, Hf at 2.18, Ag at 2.24, Hf at 2.29 Å"}], "other_minima": [{"uncorrected_energy_over_this_in_hse06_ev": -0.31, "unpaired_electrons": 1, "carriers": "some trapped elsewhere in the film"}, {"uncorrected_energy_over_this_in_hse06_ev": 2.3, "unpaired_electrons": 1, "carriers": "some trapped elsewhere in the film"}], "unpaired_electrons_tried_in_either_method": [1], "starts": {"HSE06": 3, "r²SCAN": 16}, "largest_force_ev_per_angstrom": 0.011, "relaxed_positions_of_atoms_that_moved_over_0.15_angstrom": {"Hf36": [3.69, 5.61, 3.84], "O61": [1.33, 8.61, 4.01], "O107": [4.23, 9.05, 2.99], "Ag109": [2.58, 7.63, 2.45]}}, {"charge": "+1", "unpaired_electrons": 0, "carriers": "on or beside the defect", "lowest_of_the_charges_tried_at_fermi_levels": "above 1.53 eV and below 4.53 eV", "formation_energy_in_r2scan_ev": -0.5, "correction_included_in_hse06_ev": 0.38, "bonds_of_the_added_Ag": "O at 2.21, O at 2.37, O at 2.38, O at 2.49 Å", "unpaired_electrons_tried_in_either_method": [0, 2], "starts": {"HSE06": 1, "r²SCAN": 12}, "largest_force_ev_per_angstrom": 0.03, "relaxed_positions_of_atoms_that_moved_over_0.15_angstrom": {"Hf36": [3.64, 5.64, 3.78], "Ag109": [2.7, 7.74, 2.18]}}, {"charge": "0", "unpaired_electrons": 1, "carriers": "on or beside the defect", "formation_energy_in_r2scan_ev": 3.42, "bonds_of_the_added_Ag": "O at 2.14, O at 2.46, Hf at 2.72 Å", "atoms_with_most_spin": [{"atom": "Ag109", "spin": 0.36}, {"atom": "Hf34", "spin": 0.16, "from_the_added_atom_angstrom": 2.7, "bonds": "O at 1.99, O at 2.08, O at 2.11, O at 2.11, O at 2.11, O at 2.36, Ag at 2.72 Å"}], "other_minima": [{"uncorrected_energy_over_this_in_hse06_ev": 0.18, "unpaired_electrons": 1}], "unpaired_electrons_tried_in_either_method": [1], "starts": {"HSE06": 2, "r²SCAN": 12}, "largest_force_ev_per_angstrom": 0.025, "relaxed_positions_of_atoms_that_moved_over_0.15_angstrom": {"O37": [3.32, 9.47, 10.71], "O46": [3.79, 5.68, 1.63], "O73": [0.26, 8.27, 1.36], "Ag109": [3.05, 7.69, 1.7]}}, {"charge": "−1", "unpaired_electrons": 0, "carriers": "on or beside the defect", "lowest_of_the_charges_tried_at_fermi_levels": "above 4.53 eV", "formation_energy_in_r2scan_ev": 6.89, "correction_included_in_hse06_ev": -0.2, "bonds_of_the_added_Ag": "O at 2.15, O at 2.52, Hf at 2.77, Hf at 2.82, Hf at 3.08 Å", "unpaired_electrons_tried_in_either_method": [0], "starts": {"HSE06": 1, "r²SCAN": 17}, "largest_force_ev_per_angstrom": 0.036, "relaxed_positions_of_atoms_that_moved_over_0.15_angstrom": {"Hf7": [5.61, 5.91, 0.53], "Hf11": [4.46, 8.33, 9.64], "Hf14": [4.29, 10.52, 1.19], "O37": [3.15, 9.8, 10.37], "O46": [3.88, 5.71, 1.61], "O65": [6.59, 7.5, 1.3], "O66": [2.91, 0.81, 8.58], "O74": [8.5, 9.52, 9.27], "O75": [5.44, 6.59, 3.25], "O86": [6.07, 8.07, 5.36], "O92": [4.1, 6.28, 10.1], "O94": [6.39, 7.24, 9.94], "O107": [4.44, 9.27, 3.21], "Ag109": [3.52, 7.82, 1.37]}}]}